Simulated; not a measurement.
{"property": "formation energy and charge levels of a defect in a 2D semiconductor or insulator", "host": "monolayer WSe₂ (2H)", "formula": "WSe2", "defect": "an interstitial of Co inside the layer", "symbol": "Co_i", "series": ["Interstitials in monolayer WSe₂, with what is put in changing", "Monolayers with Co as an interstitial, with the host changing"], "method": "Plane-wave PAW DFT in our DFT code, on a free-standing monolayer that repeats only in its plane, with no symmetry and no vibrations. r²SCAN+rVV10 made 109 rough relaxations in a cell of 48 sites at one k-point, from different sites, remade bonds, random moves and net spins, and from the lowest neutral shapes among 120 relaxations in the learned potential PET-MAD and in another. r²SCAN+rVV10 relaxed the lowest few at each charge in the main cell of 108 sites at Γ, and HSE06, which has no dispersion here, relaxed the lowest few of those, and each charge's shape at the next. r²SCAN+rVV10 also tried HSE06's lowest. rev-vdW-DF2 relaxed only r²SCAN+rVV10's lowest, or failing that HSE06's. Each of these three functionals has its own lattice, which is held. Forces were brought under 0.025 eV/Å. The charges from −2 to +2 were tried. The screened hybrid is a single point on HSE06's structure. It is r²SCAN with a share of exact exchange that follows the sheet's calculated screening, from 6% at short range to 100% at long range. Spin–orbit coupling is only in the values that name it, which are single points with any moment along the normal. Each listed charge's lowest state in the main cell was tested by our DFT code's search for lower electronic states. A charged cell is corrected to a lone defect by our own form of the dielectric-slab correction (after Komsa and others, Phys. Rev. X 4, 031044), with r²SCAN+rVV10's static polarisabilities and the far atoms' potentials.", "lab_check_and_known_error": "This kind missed its lab check for levels, sites and ionisation energies, and passed it for the type of doping. The levels were measured by tunnelling in Mo and W dichalcogenides on substrates, while these sheets are free, and are themselves uncertain by 0.1 to 0.35 eV. With spin–orbit shifts added, HSE06's one-electron levels missed 21 measured depths by 0.30 eV on average (14% of the gap, against a mark of 10%), mostly by being shallower, and ordered 87% of clearly different pairs rightly. Its charge transition levels missed 12 by 0.29 eV (15%), the screened hybrid's by 0.27 (14%), and both ordered only 55% rightly. HSE06 had the measured type of doping in 24 of 26 cases, and the site, shape or spin in 10 of 14, some of them measured on thicker crystals, and two hosts' ionisation energies missed by 3% on average. Before doubtful measurements were set aside those were 25 of 29, 10 of 15 and, for three hosts, 6%. No formation energy was checked against a measurement. In r²SCAN+rVV10, and mostly in Mo and W dichalcogenides, a cell about twice as large moved formation energies and levels by 0.02 eV on average (under 1% of the mean energy or gap), though a shallow carrier's can move by 0.2. In that functional VASP repeated 49 formation energies to 0.02 eV on average (0.7% of their mean size), and 99 levels to under 0.01 eV (0.3% of the gap). In 59 cases from across this kind, a search with three times the starts found an HSE06 state that was over 0.1 eV lower (4% of a typical gap) at 10 of 195 charges, by up to 0.85 eV, though at none in a Mo or W dichalcogenide.", "definitions": "A defect counts as named while its guests stay near their sites and no other atom leaves its own by most of a bond. Other defects of the same atoms, such as swaps, weren't searched in full. Charge transition levels are thermodynamic, between the lowest shapes and spins found at each charge, and include the weakly screened energy of charging a sheet in vacuum. Of the band gaps, only the screened hybrid's and G₀W₀'s have that energy too, so a level just beyond another method's edge (a negative depth) can be inside a free sheet's gap. The screened hybrid's depths can be a few tenths of an eV too large, as its gap is mostly wider than G₀W₀'s and lacks spin–orbit coupling. A substrate or a dielectric would narrow the gap, and make donors and acceptors shallower. A carrier spreads over the cell if its mean weight on the outer half of the atoms is over 60% of that on all. A charge that is only such a carrier isn't counted, and a method that doesn't hold a charge has no value for its levels. A defect that is positive at mid-gap acts as a donor, and one that is negative as an acceptor, while a neutral one may still be a deep trap. There two charges are given where a level lies within 0.1 eV, and a neutral defect's spread carrier counts as given up. The screening length is 2π times the in-plane polarisability. One-electron levels are Kohn–Sham eigenvalues above that method's valence band, aligned by the far atoms with no charge correction. They're among the ten bands on either side of the last filled one, less those that spread over the cell. Without spin or spin–orbit coupling each holds two electrons. HSE06's solid reservoirs have r²SCAN+rVV10's cells, which are scaled to its own minimum unless they hold layers, chains or molecules. In a limit that is rich in one of the host's elements, the monolayer sets the other's, and no further compound is considered. A method in which the monolayer is unstable against its elements has no such limits. Heights count from the bent sheet, and nearest atoms are in Å from the defect's middle, with z along the normal. Moments are Hirshfeld's. A small v is a vacancy.", "notes": ["The functionals differ over magnetic metals, and HSE06 suits them least, so formation energies from metallic Co are less sure, though the levels don't rest on that. In HSE06, r²SCAN+rVV10 and rev-vdW-DF2 that metal has 2.0, 1.7 and 1.6 μB, and a cohesion of 3.2, 4.9 and 5.2 eV an atom.", "In HSE06 and r²SCAN+rVV10 neutral Co_i is metastable, since the same atoms are lower as another defect, which is described at the end. No barrier between them was calculated, and no other neutral value is of that form.", "Co_i(+1) is counted, in r²SCAN+rVV10 and the runs that start from it, with a net spin of 0 μB.", "Co_i(+1) has another spin within 0.05 eV in HSE06, so its spin is undecided.", "In HSE06 the level to the charge +2 lies well inside the valence band, and isn't listed.", "At the charge -2, r²SCAN+rVV10 didn't hold a further electron at the defect."], "host_values": {"lattice_constants_Å": {"HSE06": [3.287], "r²SCAN+rVV10": [3.299], "rev-vdW-DF2": [3.304]}, "bonds_in_HSE06_Å": {"W–Se": [2.52]}, "band_gap_eV": {"HSE06": 2.08, "screened hybrid": 2.58, "r²SCAN+rVV10": 1.7, "rev-vdW-DF2": 1.6, "r²SCAN+rVV10 with spin–orbit coupling": 1.41, "G₀W₀ from r²SCAN, on HSE06's structure": 2.35}, "valence_band_from_the_vacuum_eV": {"HSE06": -5.47, "screened hybrid": -5.77, "r²SCAN+rVV10": -5.34, "rev-vdW-DF2": -5.31, "r²SCAN+rVV10 with spin–orbit coupling": -5.09}, "static_screening_length_in_r²SCAN+rVV10_Å": 44.1, "formation_energy_eV_per_formula_unit": {"HSE06": -1.94, "r²SCAN+rVV10": -1.62, "rev-vdW-DF2": -1.48}}, "formation_energy_when_neutral_eV": {"caution": "Some of these results are doubtful; see the notes after them.", "from hcp Co": {"HSE06": 3.27, "r²SCAN+rVV10": 3.31, "rev-vdW-DF2": 3.17}, "notes_on_the_results": {"caution": ["At the charge 0 the same atoms were 0.5 eV lower as another defect, in HSE06, which isn't counted."]}}, "energy_released_as_the_free_neutral_atom_joins_the_sheet_eV": {"HSE06": -0.03, "r²SCAN+rVV10": 1.58, "rev-vdW-DF2": 2.0}, "charge_with_the_Fermi_level_at_mid_gap": {"HSE06": "0", "screened hybrid": "0", "r²SCAN+rVV10": "0", "rev-vdW-DF2": "0 or -1"}, "charges_stable_within_the_gap": {"HSE06": [0, -1], "screened hybrid": [1, 0, -1]}, "charge_transition_levels": [{"transition": "(+1/0)", "caution": "Some of these results are doubtful; see the notes after them.", "from_the_vacuum_eV": {"HSE06": -5.61, "screened hybrid": -5.53, "r²SCAN+rVV10": -5.43, "rev-vdW-DF2": -5.27, "r²SCAN+rVV10 with spin–orbit coupling": -5.35}, "above_the_valence_band_eV": {"HSE06": -0.13, "screened hybrid": 0.24, "r²SCAN+rVV10": -0.09, "rev-vdW-DF2": 0.04, "r²SCAN+rVV10 with spin–orbit coupling": -0.26}, "below_the_conduction_band_eV": {"HSE06": 2.21, "screened hybrid": 2.34, "r²SCAN+rVV10": 1.79, "rev-vdW-DF2": 1.55, "r²SCAN+rVV10 with spin–orbit coupling": 1.67}, "notes_on_the_results": {"caution": ["At the charge +1, r²SCAN+rVV10 has another shape or spin than HSE06, and rev-vdW-DF2 starts from that. At the charge +1 the same atoms were 0.4 eV lower as another defect, in r²SCAN+rVV10's rough search, which isn't counted. At the charge 0 the same atoms were 0.5 eV lower as another defect, in HSE06, which isn't counted."]}}, {"transition": "(0/-1)", "caution": "Some of these results are doubtful; see the notes after them.", "from_the_vacuum_eV": {"HSE06": -3.88, "screened hybrid": -4.14, "r²SCAN+rVV10": -4.31, "rev-vdW-DF2": -4.54, "r²SCAN+rVV10 with spin–orbit coupling": -4.3}, "above_the_valence_band_eV": {"HSE06": 1.6, "screened hybrid": 1.62, "r²SCAN+rVV10": 1.04, "rev-vdW-DF2": 0.77, "r²SCAN+rVV10 with spin–orbit coupling": 0.79}, "below_the_conduction_band_eV": {"HSE06": 0.48, "screened hybrid": 0.95, "r²SCAN+rVV10": 0.66, "rev-vdW-DF2": 0.83, "r²SCAN+rVV10 with spin–orbit coupling": 0.63}, "notes_on_the_results": {"caution": ["At the charge 0 the same atoms were 0.5 eV lower as another defect, in HSE06, which isn't counted."]}}], "agreement_of_the_methods": "HSE06, r²SCAN+rVV10 and rev-vdW-DF2 agree on the sign of the formation energy from the elements, and span 0.14 eV, or 4% of the largest. HSE06, screened hybrid, r²SCAN+rVV10 and rev-vdW-DF2 agree on its charge at mid-gap, though a level lies close to there. From the vacuum, the 4 functionals' (+1/0) levels span 0.34 eV, or 16% of HSE06's gap. From the vacuum, the 4 functionals' (0/-1) levels span 0.66 eV, or 32% of HSE06's gap.", "states": [{"charge": 1, "method": "HSE06", "net_spin_μB": 2, "structure": "One Co lies 0.40 Å from the sheet's middle plane, in a hollow, with 3 W at 2.26 and 2.29 (×2) Å and 6 Se at 2.36 (×3), 2.66 (×2) and 2.85 Å.", "largest_moments_μB": ["Co 1.28", "W 0.14", "W 0.13", "Se 0.07", "Se 0.07"], "Bader_charges_e": ["Co +0.10"], "one_electron_levels_in_the_gap_eV": {"HSE06": ["0.13: up, filled, 60% on W, 33% on Se, 7% on Co", "1.54: up, empty, 62% on W, 27% on Se, 10% on Co", "1.60: up, empty, 64% on W, 27% on Se, 9% on Co", "0.96: down, empty, 45% on W, 31% on Se, 24% on Co", "1.67: down, empty, 38% on W, 35% on Co, 27% on Se", "1.78: down, empty, 65% on W, 26% on Se, 10% on Co", "1.83: down, empty, 61% on W, 28% on Se, 11% on Co"], "r²SCAN+rVV10 with spin–orbit coupling": ["0.24: empty", "0.46: empty", "1.12 (×2): empty", "1.21 (×2): empty"]}, "charge_correction_eV": 0.75, "nearest_atoms": ["Co 0.00 0.00 -0.48", "W 0.00 2.24 -0.15", "W 1.91 -1.20 -0.05", "W -1.91 -1.20 -0.05", "Se 1.71 0.97 -1.78", "Se -1.71 0.97 -1.78", "Se 0.00 -2.03 -1.70", "Se 1.60 0.89 1.46", "Se -1.60 0.89 1.46", "Se 0.00 -1.99 1.57", "W 3.33 1.88 -0.07", "W -3.34 1.88 -0.07"], "next_states_found": [{"higher_by_eV": {"HSE06": 0.03}, "net_spin_μB": 0, "structure": "One Co lies 0.49 Å from the sheet's middle plane, in a hollow, with 3 W at 2.30 Å and 6 Se at 2.34 (×3), 2.67 and 2.83 (×2) Å. Its moments are opposed (a broken-symmetry state), so this isn't a true gap between multiplets."}, {"higher_by_eV": {"HSE06": 0.52}, "net_spin_μB": 4, "structure": "One Co lies in the sheet's middle plane, in a hollow, with 3 W at 2.32 Å and 6 Se at 2.47 (×2), 2.49 (×2) and 2.53 (×2) Å."}]}, {"charge": 0, "method": "HSE06", "net_spin_μB": 1, "structure": "One Co lies 1.15 Å from the sheet's middle plane, in a hollow, with 3 Se at 2.24 Å and 3 W at 2.38 Å. The sheet bends by 0.2 Å across the cell.", "largest_moments_μB": ["Co 1.10", "W -0.06", "W -0.06", "W -0.06"], "Bader_charges_e": ["Co -0.04"], "one_electron_levels_in_the_gap_eV": {"HSE06": ["1.89 (×2): up, empty, 70% on W, 28% on Se", "1.90 (×2): down, empty, 70% on W, 27% on Se"], "r²SCAN+rVV10 with spin–orbit coupling": ["0.85: empty", "1.24 (×2): empty", "1.34 (×2): empty"]}, "nearest_atoms": ["Co 0.00 0.00 -1.33", "Se 1.86 1.08 -1.93", "Se -1.87 1.07 -1.93", "Se 0.00 -2.15 -1.93", "W 1.83 -1.06 -0.25", "W 0.00 2.12 -0.25", "W -1.84 -1.06 -0.25", "Se 1.61 0.93 1.36", "Se -1.61 0.93 1.36", "Se 0.00 -1.85 1.36"], "next_states_found": [{"higher_by_eV": {"HSE06": 0.45}, "net_spin_μB": 3, "structure": "One Co lies 1.63 Å from the sheet's middle plane, in a hollow, with 3 Se at 2.18, 2.27 and 2.33 Å and 3 W at 2.50 (×2) and 2.74 Å. Of the host's atoms, these have drawn apart: Se–W from 2.52 to 3.39 Å. The sheet bends by 0.2 Å across the cell."}]}, {"charge": -1, "method": "HSE06", "net_spin_μB": 0, "structure": "One Co lies 0.79 Å from the sheet's middle plane, in a hollow, with 3 Se at 2.27 Å and 3 W at 2.27 Å.", "Bader_charges_e": ["Co -0.14"], "one_electron_levels_in_the_gap_eV": {"HSE06": ["0.07 (×2): filled, 40% on Co, 32% on Se, 29% on W", "0.26: filled, 51% on W, 32% on Se, 17% on Co"], "r²SCAN+rVV10 with spin–orbit coupling": ["0.15 (×4): filled", "0.23 (×2): filled"]}, "charge_correction_eV": 0.75, "nearest_atoms": ["Co 0.00 0.00 -0.91", "W 1.86 -1.07 -0.16", "Se 0.00 -2.06 -1.88", "W -1.86 -1.07 -0.16", "Se 1.78 1.04 -1.88", "W 0.00 2.15 -0.16", "Se -1.78 1.03 -1.87", "Se 0.00 -1.87 1.44", "Se 1.62 0.94 1.44", "Se -1.62 0.94 1.44"], "next_states_found": [{"higher_by_eV": {"HSE06": 0.45}, "net_spin_μB": 2, "structure": "One Co lies 1.05 Å from the sheet's middle plane, in a hollow, with 3 Se at 2.24 Å and 3 W at 2.39 Å. The sheet bends by 0.2 Å across the cell."}]}], "lowest_neutral_shapes_of_the_search": [{"method": "r²SCAN+rVV10, roughly, in the small cell", "above_the_lowest_eV": 0.0, "net_spin_μB": 1, "structure": "One Co lies 1.01 Å from the sheet's middle plane, in a hollow, with 3 Se at 2.24 (×2) and 2.30 Å and 3 W at 2.25 and 2.38 (×2) Å."}, {"method": "r²SCAN+rVV10, roughly, in the small cell", "above_the_lowest_eV": 0.01, "net_spin_μB": 1, "structure": "One Co lies 0.66 Å from the sheet's middle plane, in a hollow, with 3 W at 2.25 and 2.30 (×2) Å and 4 Se at 2.30 (×2), 2.32 and 2.87 Å."}, {"method": "r²SCAN+rVV10, roughly, in the small cell", "above_the_lowest_eV": 0.61, "net_spin_μB": 3, "structure": "One Co lies 1.43 Å from the sheet's middle plane, in a hollow, with 3 Se at 2.15 and 2.25 (×2) Å and 3 W at 2.47 (×2) and 2.59 Å."}, {"method": "r²SCAN+rVV10, roughly, in the small cell", "above_the_lowest_eV": 0.9, "net_spin_μB": 3, "structure": "One Co lies 0.42 Å from the sheet's middle plane, in a hollow, with 3 W at 2.29 and 2.33 (×2) Å and 6 Se at 2.35 (×3), 2.68 (×2) and 2.88 Å. Of the host's atoms, these have drawn together: W–W from 3.30 to 2.95 Å."}], "the_same_neutral_atoms_as_another_defect": {"lower_by_eV": {"HSE06": 0.49, "r²SCAN+rVV10": 0.13}, "method": "HSE06", "net_spin_μB": 1, "structure": "One Co lies 1.19 Å beyond the sheet's outer plane of atoms, in line with a site of W along the normal, with 3 Se at 2.30 and 2.34 (×2) Å and 1 W at 2.80 Å."}, "run_times": ["r²SCAN+rVV10 single point in our DFT code (48 atoms): 18 s on 4 vCPUs (AMD EPYC).", "r²SCAN+rVV10 rough relaxations of the search, up to eight in turn, in our DFT code, 23 runs (49 atoms): 72 to 3,849 s each on 4 vCPUs (AMD EPYC, Intel Xeon).", "relaxations with a learned potential, and not DFT (49 atoms): 7 s on one shared H100.", "relaxations with the learned potential PET-MAD, and not DFT (49 atoms): 114 s on 16 vCPUs (AMD EPYC).", "r²SCAN+rVV10 single point in our DFT code, 6 runs (108 to 109 atoms): 47 to 193 s each on 16 vCPUs (AMD EPYC).", "r²SCAN+rVV10 relaxation in our DFT code, 15 runs (109 atoms): 147 to 1,813 s each on 16 vCPUs (AMD EPYC, Intel Xeon).", "HSE06 single point in our DFT code (108 atoms): 14 s on one H200.", "HSE06 relaxation in our DFT code, 5 runs (109 atoms): 25 to 60 s each on one H100.", "HSE06 relaxation in our DFT code, 10 runs (109 atoms): 14 to 42 s each on one H200.", "r²SCAN+rVV10 search for a lower electronic state in our DFT code, 6 runs (109 atoms): 428 to 1,122 s each on 16 vCPUs (AMD EPYC, Intel Xeon).", "HSE06 search for a lower electronic state in our DFT code, 3 runs (109 atoms): 52 to 64 s each on one H200.", "HSE06 search for a lower electronic state in our DFT code, 2 runs (109 atoms): 66 to 85 s each on one H100.", "screened hybrid single point in our DFT code (108 atoms): 36 s on one H200.", "screened hybrid single point with a search for a lower electronic state in our DFT code (109 atoms): 4,866 s on 32 vCPUs (AMD EPYC).", "rev-vdW-DF2 single point in our DFT code (108 atoms): 27 s on 16 vCPUs (AMD EPYC).", "rev-vdW-DF2 relaxation with a search for a lower electronic state in our DFT code, 4 runs (109 atoms): 97 to 361 s each on 16 vCPUs (AMD EPYC, Intel Xeon).", "r²SCAN+rVV10 spin–orbit single point in our DFT code (108 atoms): 15 s on one H200.", "r²SCAN+rVV10 spin–orbit single point with a search for a lower electronic state in our DFT code (109 atoms): 1,398 s on 32 vCPUs (Intel Xeon).", "screened hybrid single point with a search for a lower electronic state in our DFT code, 3 runs (109 atoms): 61 to 152 s each on one H200.", "r²SCAN+rVV10 spin–orbit single point with a search for a lower electronic state in our DFT code, 2 runs (109 atoms): 55 to 84 s each on one H200.", "r²SCAN+rVV10 spin–orbit single point with a search for a lower electronic state in our DFT code (109 atoms): 26 s on one H100."]}